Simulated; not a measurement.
{"formula": "Mg3HgSe4", "space_group": "P-43m", "property": "relaxed structure and formation energy", "method": {"name": "r²SCAN+rVV10", "program": "dft", "known_error": "On compounds with a large volume per atom in our tests, it missed measured formation enthalpies by 0.06 eV per atom and volumes by 1.7% on average. Its competing phases and elements may have used any of our builds. Put on one zero, their energies agreed within 0.13 meV per atom in nine of ten, but about one magnetic run in fifty ended in another state."}, "notes": ["A learned potential took the relaxation's first steps, and DFT finished it. No distortion of lower symmetry was looked for, except any that an order of spins or orbitals brings, so the crystal may be unstable against one.", "The values with spin–orbit coupling rest on a further run, with no atom moved. All the others leave it out.", "The hull is built from a list of measured and predicted phases of these elements, in the same method. Most of those were relaxed by a learned potential and then loosely by DFT, which in a few left the potential's cell as it was.", "The formation energy is relative to hcp Mg, solid Hg and trigonal Se.", "The gap in r²SCAN+rVV10 is typically 20 to 30% too narrow, by our tests.", "With spin–orbit coupling a gap in r²SCAN+rVV10 is usually too narrow, so it needn't be nearer the real one than the gap without."], "caution": "Some of these results are doubtful; see the notes after them.", "values": {"formation_energy_eV_per_atom": -1.137, "energy_above_hull_meV_per_atom": 31, "cohesive_energy_eV_per_atom": 3.26, "band_gap_eV": 1.84, "gap_is_direct": true, "least_direct_gap_eV": 1.84, "density_g_per_cm3": 4.58, "volume_Å3_per_atom": 26.72, "magnetic_order": "none", "formation_energy_with_spin_orbit_eV_per_atom": -1.139, "band_gap_with_spin_orbit_eV": 1.72, "least_direct_gap_with_spin_orbit_eV": 1.72, "dimensions_of_bonding": 3, "is_polar": false, "nearest_neighbours_Å": {"Mg–Se": 2.56, "Hg–Se": 2.67}, "neighbours": {"Mg": "4 Se at 2.56 Å [MgSe₄ tetrahedron]", "Hg": "4 Se at 2.67 Å [HgSe₄ tetrahedron]", "Se": "3 Mg at 2.56 Å and 1 Hg at 2.67 Å"}, "lowest_mixture_of_other_formulas": [{"formula": "MgSe", "space_group": "Fm-3m", "share_of_atoms": 0.75, "formation_energy_eV_per_atom": -1.473, "structure_is_from": "the Materials Project"}, {"formula": "HgSe", "space_group": "P3_221", "share_of_atoms": 0.25, "formation_energy_eV_per_atom": -0.254, "structure_is_from": "the Materials Project"}], "energy_above_that_mixture_meV_per_atom": 31}, "structure": {"cell": {"a": 5.979}, "sites": [["Mg", "3c", 0, 0.5, 0.5], ["Hg", "1a", 0, 0, 0], ["Se", "4e", 0.2575, 0.2575, 0.2575]], "relaxed_in": "r²SCAN+rVV10", "before_relaxation": {"source": "a calculated one, made by putting other elements into a structure from the Materials Project or the Crystallography Open Database and relaxing it with the learned potential PET-OMat", "space_group": "P-43m", "cell": {"a": 6.063}, "sites": [["Mg", "3c", 0, 0.5, 0.5], ["Hg", "1a", 0, 0, 0], ["Se", "4e", 0.2579, 0.2579, 0.2579]]}}, "notes_on_the_results": {"notes": ["Through its 4 Se, Mg shares corners with 8 Mg (Mg–Se–Mg 111°) and 4 Hg. Through its 4 Se, Hg shares corners with 12 Mg.", "The HgSe in the mixture lies 24 meV per atom below its usual form, which is in space group F-43m (COD 9000047).", "Another structure of this formula, one from Alexandria in space group Pmn2_1, lies 1 meV per atom below the crystal, which counts as a tie, and has nearly the same volume.", "No moments survive from a start with parallel spins.", "The band gap is direct, at Γ."]}, "run_times": {"relaxation_and_ground_state": ["The learned potential PET-MAD, first guess at the structure, which DFT may not use (8 atoms): 10 s on 4 vCPUs (AMD EPYC).", "r²SCAN+rVV10 single point, 3 runs (8 atoms): from 6 s (32 k-points) to 11 s (54 k-points, spin-polarised) on 4 vCPUs, summing to 26 s.", "r²SCAN+rVV10 relaxation (8 atoms, 54 k-points, 5 steps): 11 s on 4 vCPUs (AMD EPYC).", "r²SCAN+rVV10 single point with band energies, 2 runs (8 atoms, 54 k-points): 6 s (bands at 2 k-points) and 10 s (bands at 19 k-points) on 4 vCPUs.", "r²SCAN+rVV10+SOC single point with band energies (8 atoms, 32 k-points, bands at 6 k-points): 14 s on 4 vCPUs (AMD EPYC).", "r²SCAN+rVV10+SOC single point with band energies (8 atoms, 32 k-points, with a search for the band edges over many further k-points): 6 s on 16 vCPUs (AMD EPYC).", "Together these used 6.7 vCPU-minutes."]}}